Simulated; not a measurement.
{"formula": "La2Bi2O7", "space_group": "P2_1", "property": "electric field gradients and quadrupole couplings", "method": {"name": "r²SCAN", "program": "dft", "known_error": "In our tests on 74 crystals, 83 quadrupole couplings of various elements lay typically 10% from the measured ones, and within 25% four times in five, though small ones can be far off."}, "notes": ["The gradients are for atoms at rest. Vzz is the tensor's principal value of largest size. A coupling is the size of eQVzz/h, for the isotope's tabulated quadrupole moment Q (Stone, IAEA, INDC(NDS)-0833, 2021, and for Bi arXiv:2503.19488). A site's number counts its element's sites in the structure's order. The gradients are calculated with harder PAW data than usual, which can change the gradients at elements other than Bi by about a tenth.", "Spin–orbit coupling is left out, which can move the gradients at and beside Bi. In our tests it moved some heavy elements' by next to nothing, and Bi's in Bi₂Se₃ by over half."], "caution": "The crystal's structure or ground state is in some doubt; see the notes after the results.", "structure": {"cell": {"a": 8.187, "b": 6.012, "c": 14.307, "beta": 101.31}, "sites": [["La", "2a", 0.1388, 0, 0.0655], ["La", "2a", 0.2666, 0.4457, 0.4363], ["La", "2a", 0.2747, 0.942, 0.6107], ["La", "2a", 0.3407, 0.4552, 0.8885], ["Bi", "2a", 0.0222, 0.4384, 0.6202], ["Bi", "2a", 0.0663, 0.9346, 0.8162], ["Bi", "2a", 0.4276, 0.4577, 0.1753], ["Bi", "2a", 0.4497, 0.9637, 0.344], ["O", "2a", -0.0118, 0.0496, 0.6799], ["O", "2a", 0.0672, 0.213, 0.9081], ["O", "2a", 0.0751, 0.6885, 0.5176], ["O", "2a", 0.1393, 0.7339, 0.9403], ["O", "2a", 0.1075, 0.6277, 0.7564], ["O", "2a", 0.1817, 0.3302, 0.1694], ["O", "2a", 0.2281, 0.0544, 0.4305], ["O", "2a", 0.3063, 0.3314, 0.6025], ["O", "2a", 0.3127, 0.0778, 0.8085], ["O", "2a", 0.3797, 0.7828, 0.13], ["O", "2a", 0.4154, 0.2758, 0.0492], ["O", "2a", 0.4278, 0.5491, 0.3165], ["O", "2a", 0.4546, 0.7053, 0.5422], ["O", "2a", 0.4444, 0.6759, 0.7569]], "relaxed_in": "r²SCAN", "starting_structure": "a calculated one from the Materials Project"}, "values": {"sites": {"La1": {"Vzz_1e21_V_per_m2": -20.0, "asymmetry": 0.46, "isotope": "139La", "quadrupole_coupling_size_MHz": 99.4, "highest_NQR_line_MHz": 20.8}, "La2": {"Vzz_1e21_V_per_m2": -7.4, "asymmetry": 0.54, "isotope": "139La", "quadrupole_coupling_size_MHz": 36.9, "highest_NQR_line_MHz": 7.66}, "La3": {"Vzz_1e21_V_per_m2": -17.4, "asymmetry": 0.7, "isotope": "139La", "quadrupole_coupling_size_MHz": 86.7, "highest_NQR_line_MHz": 17.6}, "La4": {"Vzz_1e21_V_per_m2": 9.64, "asymmetry": 0.52, "isotope": "139La", "quadrupole_coupling_size_MHz": 48.0, "highest_NQR_line_MHz": 10.0}, "Bi1": {"Vzz_1e21_V_per_m2": -29.5, "asymmetry": 0.59, "Vzz_axis": "at 31° to its shortest bond (to O)", "isotope": "209Bi", "quadrupole_coupling_size_MHz": 301, "highest_NQR_line_MHz": 48.8}, "Bi2": {"Vzz_1e21_V_per_m2": 29.4, "asymmetry": 0.44, "Vzz_axis": "towards a neighbouring O", "isotope": "209Bi", "quadrupole_coupling_size_MHz": 300, "highest_NQR_line_MHz": 49.2}, "Bi3": {"Vzz_1e21_V_per_m2": 24.8, "asymmetry": 0.36, "Vzz_axis": "towards a neighbouring O", "isotope": "209Bi", "quadrupole_coupling_size_MHz": 253, "highest_NQR_line_MHz": 41.8}, "Bi4": {"Vzz_1e21_V_per_m2": -41.6, "asymmetry": 0.3, "Vzz_axis": "at 39° to its shortest bond (to O)", "isotope": "209Bi", "quadrupole_coupling_size_MHz": 425, "highest_NQR_line_MHz": 70.3}, "O1": {"Vzz_1e21_V_per_m2": 11.6, "asymmetry": 0.13, "isotope": "17O", "quadrupole_coupling_size_MHz": 7.18, "highest_NQR_line_MHz": 2.15}, "O2": {"Vzz_1e21_V_per_m2": 9.91, "asymmetry": 0.09, "isotope": "17O", "quadrupole_coupling_size_MHz": 6.14, "highest_NQR_line_MHz": 1.84}, "O3": {"Vzz_1e21_V_per_m2": 6.37, "asymmetry": 0.15, "isotope": "17O", "quadrupole_coupling_size_MHz": 3.94, "highest_NQR_line_MHz": 1.18}, "O4": {"Vzz_1e21_V_per_m2": 8.66, "asymmetry": 0.21, "isotope": "17O", "quadrupole_coupling_size_MHz": 5.36, "highest_NQR_line_MHz": 1.59}, "O5": {"Vzz_1e21_V_per_m2": 10.7, "asymmetry": 0.24, "isotope": "17O", "quadrupole_coupling_size_MHz": 6.65, "highest_NQR_line_MHz": 1.97}, "O6": {"Vzz_1e21_V_per_m2": 10.2, "asymmetry": 0.5, "isotope": "17O", "quadrupole_coupling_size_MHz": 6.29, "highest_NQR_line_MHz": 1.8}, "O7": {"Vzz_1e21_V_per_m2": 3.38, "asymmetry": 0.47, "isotope": "17O", "quadrupole_coupling_size_MHz": 2.09, "highest_NQR_line_MHz": 0.603}, "O8": {"Vzz_1e21_V_per_m2": 7.02, "asymmetry": 0.36, "isotope": "17O", "quadrupole_coupling_size_MHz": 4.35, "highest_NQR_line_MHz": 1.27}, "O9": {"Vzz_1e21_V_per_m2": 8.73, "asymmetry": 0.47, "isotope": "17O", "quadrupole_coupling_size_MHz": 5.4, "highest_NQR_line_MHz": 1.56}, "O10": {"Vzz_1e21_V_per_m2": 11.2, "asymmetry": 0.09, "isotope": "17O", "quadrupole_coupling_size_MHz": 6.96, "highest_NQR_line_MHz": 2.08}, "O11": {"Vzz_1e21_V_per_m2": 11.2, "asymmetry": 0.06, "isotope": "17O", "quadrupole_coupling_size_MHz": 6.95, "highest_NQR_line_MHz": 2.08}, "O12": {"Vzz_1e21_V_per_m2": 10.1, "asymmetry": 0.12, "isotope": "17O", "quadrupole_coupling_size_MHz": 6.22, "highest_NQR_line_MHz": 1.86}, "O13": {"Vzz_1e21_V_per_m2": 5.93, "asymmetry": 0.31, "isotope": "17O", "quadrupole_coupling_size_MHz": 3.67, "highest_NQR_line_MHz": 1.08}, "O14": {"Vzz_1e21_V_per_m2": 8.64, "asymmetry": 0.41, "isotope": "17O", "quadrupole_coupling_size_MHz": 5.35, "highest_NQR_line_MHz": 1.56}}}, "ground_state": {"method": "r²SCAN", "program": "dft", "energy_above_hull_meV_per_atom": 61, "magnetic_order": "none"}, "notes_on_the_results": {"notes": ["By Löwdin's projections, Bi1's p orbital along the axis of Vzz holds 0.59 electrons, and the two across it 0.54 each on average; Bi2's p orbital along the axis of Vzz holds 0.57 electrons, and the two across it 0.57 each on average; Bi4's p orbital along the axis of Vzz holds 0.65 electrons, and the two across it 0.53 each on average. These counts move charge from anions to cations, so they compare only between sites with like neighbours, and to about 0.03 electron. In our tests an imbalance of under 0.2 electron followed the gradient poorly.", "The remaining notes are on the crystal's structure and ground state.", "The crystal's relaxation moved far from the starting structure.", "The ground state's band edges weren't searched for again with spin–orbit coupling, so its gap with that may be too wide.", "At its size, the gap in r²SCAN is typically 20 to 40% too narrow, by our tests, and can be under half the real one."]}, "run_times": {"this_property": ["r²SCAN single point with electric field gradients (44 atoms, 60 k-points, 800 eV cutoff): 2.6 min on 16 vCPUs (AMD EPYC).", "r²SCAN single point (44 atoms, 60 k-points): 62 s on 16 vCPUs (AMD EPYC).", "Together these used 59 vCPU-minutes."]}}